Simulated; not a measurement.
{"formula": "PtGa3", "space_group": "Cmcm", "property": "optical response and colour of a metal", "method": {"name": "r²SCAN", "program": "dft", "known_error": "In our tests on 21 metals, its reflectance near 633 nm missed the measured one by 4 percentage points in the median, but by 19 to 28 in copper, TiN and AuAl₂, and in an earlier test by 38 in VN."}, "notes": ["The spectrum is that of independent particles, without local fields or spin–orbit coupling. The free electrons' damping isn't calculated, but taken as 0.1 eV. The transitions between bands are smeared by 0.1 eV, and their lifetimes, which would smooth peaks and dips, are left out.", "A reflectance is a flat surface's at normal incidence, and the colour is that of its mirror reflection in daylight. They and ε are means over polarisations. The film is free-standing and has that mean ε, and the sunlight is AM1.5G. The sphere is far smaller than the wavelength, and a value for a range is a mean over photon energy.", "The lowest plasmon is taken as the first energy at which ε₁ rises through zero with an ε₂ under 2, or under 5 if that zero is sharp. The strongest peak of energy loss can lie far higher. Over 8 eV ε₁ often grazes zero, so the plasmon can be many eV wide, and another zero could have counted. Its energy hasn't been tested against measurement."], "structure": {"cell": {"a": 3.754, "b": 8.753, "c": 8.113}, "sites": [["Pt", "4c", 0, 0.2112, 0.25], ["Ga", "4c", 0, 0.9219, 0.25], ["Ga", "8f", 0, 0.3624, 0.5391]], "relaxed_in": "r²SCAN", "starting_structure": "a calculated one from the Alexandria database"}, "values": {"unscreened_plasma_energy_of_free_electrons_eV": 5.35, "least_unscreened_plasma_energy_over_polarisations_eV": 4.7, "polarisation_of_plasmon_and_onset": "along a", "lowest_plasmon_eV": 15.96, "interband_onset_eV": null, "reflectance_percent": {"450 nm": 62, "550 nm": 60, "633 nm": 60, "650 nm": 60}, "permittivity_at_633_nm": {"ε1": 2.5, "ε2": 31}, "interband_ε2": {"0.5 eV": 27, "0.75 eV": 25, "1 eV": 32, "1.25 eV": 37, "1.5 eV": 34, "2 eV": 30, "3 eV": 21, "5 eV": 7.6}, "colour_CIELAB": {"L*": 82, "a*": 1, "b*": -2, "C*": 2}, "sunlight_absorbed_by_an_opaque_piece_percent": 38, "daylight_through_a_10_nm_film_percent": 14, "width_of_hyperbolic_range_eV": 0.0, "absorption_of_a_small_sphere_in_water_um2_per_um3": {"400 to 700 nm": 9.7, "700 to 1350 nm": 3.7}, "mean_interband_ε2_from_800_to_2500_nm": 31}, "ground_state": {"method": "r²SCAN", "program": "dft", "energy_above_hull_meV_per_atom": 30, "magnetic_order": "none"}, "notes_on_the_results": {"notes": ["The free electrons' plasma energy is 5.35 eV (6.4 along a, 4.7 along b and 4.8 along c). The plasmon is given for light polarised along a, where the crystal conducts best. With the transitions between bands, the lowest plasmon lies at 15.96 eV, where that polarisation's ε₁ rises through zero and ε₂, with the free electrons' part, is 0.67.", "Up to 8 eV, the mean ε₂ of the transitions between bands has a local peak of 38 at 1.2 eV. For light polarised along a, the ε₂ of the transitions between bands is already over 1 at 0.3 eV, the lowest energy that is looked at, so no onset is given. A clear window, in which it stays under 1 just above the plasmon, is looked for only where the plasmon lies under 5 eV.", "At 633 nm, by axis, ε is −6.9 + 29i along a, 11 + 37i along b and 3.5 + 26i along c. Depending on the polarisation, it reflects 64% along a, 60% along b and 56% along c, a contrast of 8 points.", "The absorption of a small sphere of it in water has no strong, clear peak between 0.5 and 5 eV, but rises to 72 μm² per μm³ by 5 eV. The sphere's plasmon needs ε₁ near −3.5 and a small ε₂.", "From 0.73 eV to 2.86 eV, ε₁ is negative for one polarisation and positive for another. But to count as hyperbolic it has to be larger in size than ε₂ in both, and no such range is 0.05 eV wide. Within that stretch it comes nearest at 0.88 eV, where ε is −23 + 38i along a, 10 + 32i along b and 16 + 26i along c."]}, "run_times": {"this_property": ["r²SCAN single point with independent-particle optics (8 atoms, 432 k-points, 216-point k-mesh for the optics, 109 bands, k·p interpolation between the k-points): 1.8 min on 4 vCPUs (AMD EPYC)."]}}